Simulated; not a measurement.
{"material": "amorphous Ga₅₀Zn₅₀ oxide", "nominal_atomic_percent": {"Ga": 22.22, "O": 55.56, "Zn": 22.22}, "how_its_cells_were_made": "The learned potential PET-MAD-S 1.6 cooled 6 melts of about 99 atoms (starting temperature 2900 to 3300 K) at 64 to 72 K/ps, with its pressure corrected to DFT's, to 45% of their starting temperature, and then to 300 K in a few ps. VASP, in r²SCAN+rVV10 without spin, then relaxed each glass's atoms and volume at 0 K. Springs kept the hot anions from pairing. So fast a quench leaves more disorder than a real glass has, and the composition may really crystallise or unmix.", "cell": "Number 6 of 6. One cell's values scatter about the glass's.", "atoms_in_the_cell": {"Ga": 22, "O": 55, "Zn": 22}, "structure": {"method": "A learned potential's quench, last relaxed in r²SCAN+rVV10 by our DFT code.", "cubic_cell_side_angstrom": 10.63, "positions_angstrom": {"Ga": [[3.27, 6.09, 10.57], [3.72, 3.47, 6.13], [10.04, 6.14, 9.4], [8.61, 8.99, 9.1], [1.13, 10.38, 5.85], [6.9, 4.81, 4.59], [10.53, 9.24, 0.74], [4.76, 3.39, 10.23], [3.23, 8.05, 5.49], [10.2, 5.01, 4.63], [9.03, 9.59, 3.87], [4.47, 0.12, 6.2], [0.55, 6.23, 1.32], [1.08, 8.18, 3.34], [5.64, 5.45, 1.88], [5.15, 6.22, 6.81], [8.07, 10.57, 6.46], [10.38, 3.26, 0.71], [0.42, 0.41, 8.6], [5.24, 0.7, 1.11], [0.92, 2.39, 3.39], [0.77, 2.5, 6.6]], "O": [[0.87, 4.26, 3.52], [7.9, 1.83, 7.15], [3.47, 3.88, 4.37], [1.65, 8.65, 6.55], [2.56, 7.29, 3.96], [1.03, 5.63, 8.78], [0.08, 2.27, 8.34], [10.1, 10.34, 7.03], [6.98, 0.37, 0.98], [10.56, 7.5, 0.07], [7.4, 9.81, 8.04], [10.04, 5.05, 0.54], [8.46, 0.66, 4.53], [9.31, 7.49, 8.19], [6.31, 3.36, 9.31], [8.57, 5.08, 3.79], [4.39, 1.86, 6.88], [7.01, 6.1, 5.93], [1.42, 3.0, 0.09], [1.88, 0.02, 9.91], [2.1, 3.77, 6.98], [0.23, 9.39, 4.41], [6.81, 3.02, 4.84], [4.2, 1.58, 10.39], [3.21, 10.04, 4.97], [5.7, 5.79, 3.62], [6.07, 6.93, 8.31], [5.15, 4.39, 6.77], [8.44, 8.83, 5.57], [0.15, 6.36, 5.71], [0.93, 1.5, 5.02], [4.16, 9.9, 1.49], [6.19, 10.59, 5.65], [3.27, 6.62, 6.83], [8.83, 2.59, 10.54], [7.68, 8.25, 3.13], [1.86, 0.8, 7.31], [4.16, 9.76, 7.8], [2.42, 1.65, 2.55], [3.55, 4.58, 9.56], [5.12, 7.96, 5.82], [7.69, 8.25, 10.49], [2.88, 7.71, 9.82], [8.69, 4.9, 8.79], [10.14, 2.19, 2.21], [4.86, 6.63, 0.72], [4.97, 3.78, 1.42], [7.32, 5.63, 1.06], [10.02, 3.6, 5.88], [1.43, 9.15, 1.78], [2.29, 5.82, 1.5], [5.1, 1.25, 2.93], [9.33, 9.95, 1.98], [10.42, 6.93, 2.84], [9.88, 10.14, 9.85]], "Zn": [[8.61, 2.48, 5.36], [2.85, 9.11, 0.41], [2.68, 8.25, 8.1], [3.43, 10.62, 3.15], [10.12, 8.09, 6.38], [8.45, 6.5, 2.46], [1.74, 3.86, 9.05], [4.07, 2.89, 2.9], [6.8, 7.86, 4.84], [6.37, 6.94, 10.22], [6.54, 1.18, 4.16], [7.69, 4.23, 10.43], [7.41, 9.2, 1.48], [6.19, 2.78, 7.39], [8.86, 2.8, 8.53], [2.24, 1.39, 0.63], [8.72, 1.14, 1.27], [3.36, 0.71, 8.68], [2.55, 5.37, 3.49], [1.51, 5.75, 6.91], [5.84, 8.8, 7.7], [7.9, 6.17, 7.59]]}}, "density": {"method": "The volume that VASP's r²SCAN+rVV10 gave after the learned potential's quench.", "known_error": "It was 4% from the measured density (root mean square) in 45 oxide glasses and dense films.", "g_per_cm3": 5.33}, "thermal_conductivity": {"method": "Calculated by the harmonic theory of Allen and Feldman, in r²SCAN+rVV10 without spin, by our plane-wave PAW DFT code. That relaxed the cell's atoms again at its volume, to 0.003 eV/Å, and found its force constants by perturbation theory, at 500 eV and Γ. They were interpolated to 4×4×4 wavevectors, with the long-ranged forces of the Born charges. A mode's diffusivity sums its couplings to the others by the heat flux, and we gave that sum's delta function a Gaussian's standard deviation of 1 meV, which is four spacings of the lower half of the modes. The modes have Bose–Einstein statistics, and the structure is frozen at every temperature. Anharmonicity, the long free paths of sound waves, any electrons' heat and a film's interfaces are left out.", "known_error": "It usually reads low, and it failed its check on films. For about 55 bulk oxide glasses at room temperature, it gave a median 0.8 of the measured value, and 0.65 to 1.1 for eight in ten. About a quarter of those were measured as diffusivities, which we multiplied by our own heat capacities. For 19 oxide and nitride films the median was 0.8 too, but that range was 0.5 to 1.6, and it predicted the changes between one laboratory's films no better than assuming none. In–Zn and In–Ga–Zn oxides read 0.45 to 0.75, and no oxide of Hf or Zr could be checked. Other temperatures are nearly unchecked, and the cold values can be much lower still, as Si₃N₄'s was at 100 K.", "at_300_k_w_per_m_k": 0.797, "along_x_y_and_z_at_300_k_w_per_m_k": [0.825, 0.759, 0.807], "by_temperature_w_per_m_k": {"100 K": 0.469, "150 K": 0.605, "200 K": 0.694, "250 K": 0.755, "300 K": 0.797, "400 K": 0.848, "500 K": 0.877, "600 K": 0.894}}, "dielectric_response": {"method": "Perturbation theory in r²SCAN+rVV10 by our DFT code, on a shifted 2×2×2 mesh, with the ions' part from the harmonic modes at Γ. One soft mode can dominate that part in a cell.", "known_error": "These weren't themselves checked against measurements. In 356 oxide cells both constants were a median 2% above those of a method in VASP, whose static constant erred by about 25% against measured oxides. That one was 1.6 to 1.8 times too high for five of nine films with much La or Zr, and only 0.4 to 0.6 of the four highest measured constants, those of Nb₂O₅, SrTa₂O₆, LaLuO₃ and a bismuth borate.", "electronic_dielectric_constant": 3.76, "static_dielectric_constant": 11.6, "mean_born_charges_e": {"Ga": 2.88, "O": -1.99, "Zn": 2.11}}, "run_times": ["r²SCAN+rVV10 relaxation, perturbation theory with a field and Allen–Feldman sums in our DFT code (99 atoms): 543 s on 16 vCPUs (AMD EPYC)."]}